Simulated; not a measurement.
{"formula": "SrCa2MnCl8", "space_group": "P2/m", "property": "band gap", "method": {"name": "HSE06, without phonons or spin–orbit coupling", "program": "dft"}, "notes": ["The least direct gap is taken within one spin.", "Excitations within a partly filled d shell can absorb light far below this gap.", "Coordinates of k are in the reciprocal axes of the conventional cell.", "The remaining notes are on the crystal's structure and ground state.", "r²SCAN+U+rVV10 can choose the wrong magnetic order, or give one to a crystal that really has none."], "caution": "The crystal's structure or ground state is in some doubt; see the notes after the results.", "structure": {"cell": {"a": 6.139, "b": 8.23, "c": 6.409, "beta": 90.35}, "sites": [["Sr", "1a", 0, 0, 0], ["Ca", "2l", 0.5, 0.2607, 0.5], ["Mn", "1b", 0, 0.5, 0], ["Cl", "2m", 0.2676, 0, 0.6405], ["Cl", "2n", 0.2499, 0.5, 0.6726], ["Cl", "4o", 0.236, 0.2769, 0.156]], "relaxed_in": "r²SCAN+U+rVV10 (U = 1.7 eV on Mn)", "starting_structure": "a calculated one from the Alexandria database"}, "values": {"band_gap_eV": 5.66, "gap_type": "between opposite spins", "valence_top_at": "zone-boundary point k = (0, 0.5, 0)", "conduction_bottom_at": "Γ", "least_direct_gap_eV": 5.75, "least_direct_gap_at": "Γ", "sizes_of_the_largest_moments_within_atomic_spheres_μB": {"Mn": 4.52}}, "ground_state": {"method": "r²SCAN+U+rVV10", "program": "dft", "energy_above_hull_meV_per_atom": 39, "band_gap_eV": 4.79, "magnetic_order": "ferromagnetic", "kind_of_order_is_decided_in_this_method": false}, "notes_on_the_results": {"notes": ["The valence top is in the majority spin, and the conduction bottom in the other.", "The remaining notes are on the crystal's structure and ground state.", "The magnetic order is undecided, since the lowest states are too close to rank with confidence.", "The gap depends on the order: in r²SCAN+U+rVV10 and on the same k-points, another state, with opposed spins and no net moment, has a gap that is 0.13 eV wider."], "on_the_method": {"known_error": "We have no test on such salts of divalent manganese, and in our tests on ten ionic halides without moments, to which it gave 4 to 6 eV, HSE06 was 1.1 to 2.6 eV narrower than the measured band gap."}}, "run_times": {"this_property": ["HSE06 single point with band energies (12 atoms, 3×3×3 k-mesh, bands at 8 k-points, spin-polarised): 27 s on 16 vCPUs (AMD EPYC)."]}}